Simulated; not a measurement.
{"formula": "ZrP2S6", "space_group": "Fdd2", "property": "orbital make-up of the electronic states", "method": {"name": "r²SCAN+rVV10, with Löwdin's projections of the states", "program": "our DFT code", "known_error": "In our tests on 61 crystals, our DFT code and VASP agreed within 0.05 eV on a centre and 1 point on a share nine times in ten, but another choice of orbitals often changes a share by 10 to 60% of itself, and typically moves a centre by 0.1 eV, or by 0.3 for an early metal's d and 0.7 for a metal's p."}, "notes": ["Our DFT code projects the states on free atoms' orbitals, made orthogonal by Löwdin's method, and our own script averages over energy, so counts and shares are approximate.", "A shell's centre is the mean energy of the middle 80% of its filled states, over all its element's atoms, and its marks are the means around their 10% and 90% points. Its count includes its share of the bonds, so a formally empty shell has one too.", "Energies are from the valence-band top, and states are counted down to −17 eV. A shell may have gaps between its marks, so its centre is a mean and needn't be a level. Weight in a distant band can pull a mark far out, and the centre too.", "The shares of the highest filled and the lowest empty state are means over any states that are degenerate with them. Those within 0.3 eV can differ, since a flatter band nearby can outweigh that state.", "The rest of the states lies in shells that aren't named, such as most elements' outer s, or in no orbital, as between the atoms. Most metals' empty p shells aren't projected on, so their neighbours' counts and shares take in part of that weight.", "The remaining notes are on the crystal's structure and ground state.", "The gap in r²SCAN+rVV10 is typically 20 to 30% too narrow, by our tests."], "caution": "The crystal's structure or ground state is in some doubt; see the notes after the results.", "values": {"filled_shells": {"Zr 4d": {"electrons_per_atom": 2.6, "centre_eV": null, "lower_mark_eV": null, "upper_mark_eV": -0.9}, "P 3p": {"electrons_per_atom": 2.9, "centre_eV": null, "lower_mark_eV": null, "upper_mark_eV": -2.9}, "S 3p": {"electrons_per_atom": 4.5, "centre_eV": -2.12, "lower_mark_eV": -5.4, "upper_mark_eV": -0.5}}, "shares_within_0.3_eV_of_the_valence_band_top_percent": {"S 3p": 91, "P 3p": 3, "Zr 4d": 2, "the rest": 4}, "shares_within_0.3_eV_of_the_conduction_band_bottom_percent": {"Zr 4d": 66, "S 3p": 19, "P 3p": 5, "the rest": 10}, "shares_of_the_highest_filled_state_percent": {"S 3p": 91, "P 3p": 4, "Zr 4d": 1, "the rest": 4}, "shares_of_the_lowest_empty_state_percent": {"Zr 4d": 64, "S 3p": 22, "P 3p": 4, "the rest": 10}}, "structure": {"cell": {"a": 7.651, "b": 11.427, "c": 21.806}, "sites": [["Zr", "8a", 0, 0, 0], ["P", "16b", 0.1116, 0.062, 0.1613], ["S", "16b", 0.0148, 0.2229, 0.9844], ["S", "16b", 0.006, 0.224, 0.1696], ["S", "16b", 0.0116, 0.2762, 0.3316]], "relaxed_in": "r²SCAN+rVV10", "starting_structure": "a guess, made by putting other elements into another crystal's structure, and relaxing or resizing it with learned potentials"}, "ground_state": {"method": "r²SCAN+rVV10", "program": "our DFT code", "energy_above_hull_meV_per_atom": 16, "magnetic_order": "none"}, "notes_on_the_results": {"notes": ["Part of Zr 4d lies far down, among the s bands, which pull its lower mark down to −9.8 eV, and can pull its centre too, which comes out at −2.89 eV, so neither is given as a value.", "Part of P 3p lies far down, among the s bands, which pull its lower mark down to −12.8 eV, and can pull its centre too, which comes out at −7.05 eV, so neither is given as a value.", "The remaining notes are on the crystal's structure and ground state.", "The crystal lies 16 meV per atom above another structure of this formula, one from the Materials Project in space group P4_2/m."]}, "run_times": {"this_property": ["Our DFT code, r²SCAN+rVV10 single point with density of states (18 atoms, 4×4×4 k-mesh, 9×9×9 k-mesh for the density of states): 57 s on 16 vCPUs (AMD EPYC)."]}}